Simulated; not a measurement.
{"formula": "Gd2BiO2", "space_group": "I4/mmm", "property": "lattice thermal conductivity", "of": {"temperature_K": 300}, "method": {"name": "the phonons' Boltzmann equation by relaxation times, with three-phonon and isotope scattering but none by electrons or spins, and wave-like tunnelling between branches, on forces from r²SCAN", "program": "The DFT code and phono3py 4.13, with our own scripts for the force constants", "known_error": "In our tests near 300 K, some in PBEsol, crystals that were too anharmonic for this method or had imaginary modes came out at 0.3 to 4 times the measured value."}, "notes": ["The crystal is taken as perfectly ordered, and any mixing of its elements on one kind of site, as in a solid solution, would usually lower the conductivity, and greatly if their masses differ widely.", "Wavevectors q are in the reciprocal axes of the conventional cell.", "The vibrations are calculated without spin–orbit coupling, which can shift them with such heavy atoms.", "The remaining notes are on the crystal's structure and ground state.", "Without a U, r²SCAN can turn an insulating oxide or halide with moments into a metal.", "r²SCAN can choose the wrong magnetic order in a metal."], "caution": "Some of these results are doubtful; see the notes after them.", "values": {"conductivity_W_per_m_K": null}, "structure": {"cell": {"a": 3.909, "c": 13.64}, "sites": [["Gd", "4e", 0, 0, 0.3335], ["Bi", "2a", 0, 0, 0], ["O", "4d", 0, 0.5, 0.25]], "relaxed_in": "r²SCAN", "starting_structure": "a calculated one from the Materials Project"}, "ground_state": {"method": "r²SCAN", "program": "dft", "energy_above_hull_meV_per_atom": 0, "magnetic_order": "antiferromagnetic"}, "notes_on_the_results": {"notes": ["The conductivity isn't settled, since the fitted force constants give imaginary phonons, among them one of 3i cm⁻¹ at q = (1/4, 0, 11/12) (in the Brillouin zone of I4/mmm), with 84% of its kinetic energy on Bi and 14% on Gd, which may be the fit's error or a real instability.", "With the imaginary modes simply left out, phono3py gives 3.5 W/(m K) at 300 K, as a mean over directions, with principal values from 0.76 to 4.8. That is by relaxation times and tunnelling, and without four-phonon scattering. It may be far off, and counts as no value. In our test in DFT, five real crystals with modes of up to 110i cm⁻¹ came out at 0.3 to 1.9 times their measured conductivities.", "As calculated, the crystal has no gap, or one of under 0.1 eV. Heat that electrons carry, which is most of a good metal's, is left out, and so is their scattering of phonons. Heat that the spins carry is left out, and so is their scattering of phonons.", "A separate calculation of its harmonic spectrum, by frozen waves, found no imaginary mode at its own wavevectors."]}, "run_times": {"this_property": ["Drawing of randomly displaced supercells: 1 s on 4 vCPUs (Intel Xeon).", "r²SCAN single point, 66 runs (spin-polarised): from 81 s (30 atoms, 30 k-points) to 25 min (50 atoms, 45 k-points) on 16 vCPUs, summing to 7.5 h.", "phono3py, harmonic phonons, after a fit of force constants to given forces (5 atoms, 2,890 q-points): 7 s on 16 vCPUs (AMD EPYC).", "phono3py, phonon Boltzmann transport by relaxation times with three-phonon scattering, after a fit of force constants to given forces (5 atoms, 2,890 q-points): 1.9 min on 16 vCPUs (AMD EPYC).", "Together these used 121 vCPU-hours."]}}